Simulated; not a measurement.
{"formula": "ThPuO4", "space_group": "R-3m", "property": "orbital make-up of the electronic states", "method": {"name": "r²SCAN+U (U = 1 eV on Pu), with Löwdin's projections of the states", "program": "dft", "known_error": "We haven't tested it with a U on an f shell, and without a U another choice of orbitals often changes a share by 10 to 60% of itself, and typically moves a centre by 0.1 eV, or by 0.3 for an early metal's d and 0.7 for a metal's p."}, "notes": ["The DFT code projects the states on free atoms' orbitals, made orthogonal by Löwdin's method, and our own script averages over energy, so counts and shares are approximate.", "A shell's centre is the mean energy of the middle 80% of its filled states, over all its element's atoms, and its marks are the means around their 10% and 90% points. Its count includes its share of the bonds, so a formally empty shell has one too.", "What a shell has below the lowest energy that is counted, as in the 2s bands of N, O and F, is left out, so its count can be short.", "Energies are from the valence-band top, and states are counted down to −12 eV. A shell may have gaps between its marks, so its centre is a mean and needn't be a level. Weight in a distant band can pull a mark far out, and the centre too.", "The U lowers the filled states of the shell that it acts on and raises the empty ones, so these figures depend on its size.", "In reality the 5f states of Pu are much changed by spin–orbit coupling and by correlation, which are left out, so their figures are only a rough guide.", "The shares of the highest filled and the lowest empty state are means over any states that are degenerate with them. Those within 0.3 eV can differ, since a flatter band nearby can outweigh that state.", "In reality the 5f states of Th and Pu are much changed by spin–orbit coupling and by correlation, which are left out, so their figures are only a rough guide.", "The rest of the states lies in shells that aren't named, such as most elements' outer s, or in no orbital, as between the atoms. Most metals' empty p shells aren't projected on, so their neighbours' counts and shares take in part of that weight.", "The d shells of Th and Pu are wide enough to take in part of the neighbours' states, so their weight in the filled states can be too high.", "The f shell of Th is empty in the free atom, so its count is mixed in from other states, and its weight in the filled states depends much on the projection.", "These states are calculated without spin–orbit coupling, which would split Th 5f and Th 6d.", "The remaining notes are on the crystal's structure and ground state.", "r²SCAN+U can choose the wrong magnetic order, or give one to a crystal that really has none."], "caution": "The crystal's structure or ground state is in some doubt; see the notes after the results.", "values": {"filled_shells": {"Th 6d": {"electrons_per_atom": 1.3, "centre_eV": -3.42, "lower_mark_eV": -4.4, "upper_mark_eV": -1.8}, "Th 5f": {"electrons_per_atom": 0.6, "centre_eV": -2.09, "lower_mark_eV": -3.5, "upper_mark_eV": -0.9}, "Pu 6d": {"electrons_per_atom": 1.3, "centre_eV": -3.3, "lower_mark_eV": -4.3, "upper_mark_eV": -1.8}, "Pu 5f": {"electrons_per_atom": 4.7, "centre_eV": -1.26, "lower_mark_eV": -2.9, "upper_mark_eV": -0.3}, "O 2p": {"electrons_per_atom": 4.7, "centre_eV": -2.44, "lower_mark_eV": -4.0, "upper_mark_eV": -0.9}}, "shares_within_0.3_eV_of_the_valence_band_top_percent": {"Pu 5f": 52, "O 2p": 41, "Th 5f": 2, "Th 6d": 1, "Pu 6d": 1, "the rest": 3}, "shares_within_0.3_eV_of_the_conduction_band_bottom_percent": {"Pu 5f": 89, "O 2p": 7, "Pu 6d": 1, "Th 5f": 1, "the rest": 1}, "shares_of_the_highest_filled_state_percent": {"O 2p": 48, "Pu 5f": 46, "Th 5f": 2, "the rest": 5}, "shares_of_the_lowest_empty_state_percent": {"Pu 5f": 91, "O 2p": 4, "Pu 6d": 3, "Th 5f": 1, "Th 6d": 1, "the rest": 1}, "other_spins_edge_below_the_valence_band_top_eV": 0.76, "other_spins_edge_above_the_conduction_band_bottom_eV": 0.97, "top_and_bottom_have_opposite_spins": false}, "structure": {"cell": {"a": 3.891, "c": 19.128}, "sites": [["Th", "3a", 0, 0, 0], ["Pu", "3b", 0, 0, 0.5], ["O", "6c", 0, 0, 0.1279], ["O", "6c", 0, 0, 0.3765]], "relaxed_in": "r²SCAN+U (U = 1 eV on Pu)", "starting_structure": "a calculated one from the Alexandria database"}, "ground_state": {"method": "r²SCAN+U", "program": "dft", "energy_above_hull_meV_per_atom": 12, "magnetic_order": "ferromagnetic", "kind_of_order_is_decided_in_this_method": false}, "notes_on_the_results": {"notes": ["The remaining notes are on the crystal's structure and ground state.", "The ground state's moments on plutonium are the spins alone, without the orbital moments that spin–orbit coupling brings. The real moments on plutonium, and their order, may be quite different, or they may vanish.", "The magnetic order is undecided, since the lowest states are too close to rank with confidence.", "The electrons with a U may settle in several states, and this is the lowest that a search found in this cell."]}, "run_times": {"this_property": ["r²SCAN+U single point with density of states (6 atoms, 8×8×8 k-mesh, 17×17×17 k-mesh for the density of states, spin-polarised): 60 s on 16 vCPUs (Intel Xeon)."]}}